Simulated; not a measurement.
{"step": "CH2CC(O)CHCCC* → CHCC(O)CHCCC* + H*", "face": "Ir(211)", "about": "Part of a network of reactions for the thermal atomic layer deposition of Ir on itself. The slab was cut from the crystal at rev-vdW-DF2's lattice (a = 3.859 Å), and is 8.5 Å thick, with its lowest 50% of atoms held. It has (111) terraces three atoms wide, between (100) steps. In rev-vdW-DF2's tests of this slab with Cl, CO and an adatom, a finer k-mesh than the energies' moved an energy of adsorption by up to 0.008 eV (0.4%), a wider cell (where the site was the same) by 0.009 eV (0.5%), and more held layers by 0.02 eV (1.2%), where the percentages are of those energies' mean size.", "method": "Plane-wave PAW DFT in our DFT code. rev-vdW-DF2 made the structures and vibrations, from starts that learned potentials proposed, and r²SCAN+rVV10, optB88-vdW and RPBE are single points on those structures. optB88-vdW is close kin to rev-vdW-DF2, so their agreement shows little, and RPBE has no dispersion, so it binds large fragments too weakly. A star marks what is adsorbed. Each fragment is alone in its cell on a clean face, where a film that grows is crowded and rough. Energies are electronic, with no zero-point energy unless they say so. The slab is Ir72, with its lowest 36 atoms held, in a cell of 1.09 nm² by 25 Å, with a dipole correction. Its k-mesh is 2×2 shifted for structures and 3×3 shifted for energies, which are extrapolated from a Gaussian smearing of 0.2 eV. Each energy had a search for lower electronic states. rev-vdW-DF2's also tested for a magnet, and the other methods have spin only where it found one. Wavenumbers are with the slab held still, so by the reduced mass the stretch of a bond to one of its atoms is too low, by up to about half where that atom is much the lighter. Reactants and products are each at their lowest found, and apart, from runs that aren't among those timed here. Atoms count as bonded within 1.22 times the sum of their covalent radii plus 0.1 Å, and hollows of different stacking aren't told apart.", "search": "The learned potential PET-MAD began 18 scans and 40 guesses with the bonds half made, and refined the lowest, which it also tried at 24 other places. Another learned potential climbed from 32 copies of the lowest tops. DFT tried 3 of the lowest paths, and a lower one may exist. Moves between sites and conformers are taken to be faster than the step. One calculator jumped between all these structures, which is the likely cause of any warning on its trajectory's energy.", "known_errors": ["Against 15 barriers of small molecules on Ru, Rh, Ir and NiAl, derived from measurements (three are those of functionals that match molecular beams, one of them RPBE), the mean absolute error was 0.41 eV (46% of the mean size) in rev-vdW-DF2, 0.50 (55%) in r²SCAN+rVV10, 0.35 (39%) in optB88-vdW and 0.16 (18%) in RPBE. On average rev-vdW-DF2 put the 7 from the gas 0.56 eV (77%) too low, the 5 splittings on the surface 0.29 eV (31%) too low and the 3 recombinations 0.28 eV (22%) too high. In rev-vdW-DF2, 29 differences between them of over 0.2 eV (0.87 on average) were 58% off, and 86% had the right sign. So rev-vdW-DF2 missed our pass mark (0.2 eV and 25%, with differences under 50% off and 85% right in sign). RPBE met it. Trends between faces are barely tested. No measured case had a halogen, a precursor or a large ligand, or was on Mo or a silicide.", "A random 162 steps were searched again on PET-MAD alone, about three times as hard and from another seed. In rev-vdW-DF2 its top was over 0.1 eV lower (about 14% of a typical barrier) in 24, and that much higher in 11. Only 10 of the lower ones were converged saddles that lead to the products, and those were at most 0.5 eV lower.", "As a test of the program alone, VASP made r²SCAN+rVV10 single points on the same structures for 1099 steps of smaller fragments without spin. Its barriers differed from our DFT code's by a mean 0.004 eV (0.6% of their mean size), and by at most 0.03."], "outcome": "The top is a saddle that was converged on DFT's forces, with a negative curvature along its mode. DFT relaxations from its two sides gave the structures before and after it. Those could stop at 0.05 eV/Å, so either may be a shelf and no true minimum.", "top_above_the_reactants_eV": {"rev-vdW-DF2": 0.87, "r²SCAN+rVV10": 0.83, "optB88-vdW": 0.95, "RPBE": 0.88, "range": "0.12 eV, 14% of their mean size (0.12 eV without RPBE)"}, "reaction_energy_eV": {"rev-vdW-DF2": -0.22, "r²SCAN+rVV10": -0.27, "optB88-vdW": -0.17, "RPBE": -0.41, "range": "0.24 eV, 90% of their mean size (0.10 eV without RPBE)", "signs": "agree"}, "rates": {"about": "By transition-state theory, at kT/h over the highest in free energy of the top and the two sides, with no tunnelling, diffusion or count of equivalent paths. Where two fragments meet, a constant is per site, and is to be multiplied by both coverages. The adsorbate's atoms vibrate harmonically on a rigid slab, with imaginary modes and those under 50 cm⁻¹ raised to that, which understates the entropy of what is loosely bound.", "°C": [200, 300, 400], "forward": {"rev-vdW-DF2_zero_point_change_to_the_top_eV": -0.15, "rev-vdW-DF2_prefactor_over_the_top_at_300_°C_per_s": "8.4e+12", "log10_rate_constant_per_s": {"rev-vdW-DF2": [5.2, 6.6, 7.6], "r²SCAN+rVV10": [5.6, 7.0, 7.9], "optB88-vdW": [4.4, 5.9, 7.0], "RPBE": [5.1, 6.5, 7.5], "range": [1.2, 1.1, 0.9], "range_without_RPBE": [1.2, 1.1, 0.9]}}, "backward": {"rev-vdW-DF2_zero_point_change_to_the_top_eV": -0.04, "rev-vdW-DF2_prefactor_over_the_top_at_300_°C_per_s": "1.2e+13", "log10_rate_constant_per_s": {"rev-vdW-DF2": [1.8, 3.8, 5.2], "r²SCAN+rVV10": [1.6, 3.7, 5.1], "optB88-vdW": [1.5, 3.6, 5.0], "RPBE": [-0.3, 2.1, 3.8], "range": [2.1, 1.7, 1.4], "range_without_RPBE": [0.3, 0.2, 0.2]}}}, "in_rev-vdW-DF2": {"apart": {"CH2CC(O)CHCCC*": "C to 2 Ir (×4); C to 1 Ir (×2)", "CHCC(O)CHCCC*": "C to 3 Ir; C to 2 Ir (×3); C to 1 Ir", "H*": "H to 2 Ir"}, "along_the_path": {"before": {"eV_against_the_top_on_the_structures_mesh": -0.86, "parting_C9–H11_Å": 1.09, "bonded": "C to 2 Ir (×3); C to 1 Ir (×2)"}, "top": {"eV_against_the_top_on_the_structures_mesh": 0.0, "parting_C9–H11_Å": 1.45, "bonded": "C to 2 Ir (×4); C to 1 Ir; H to 1 Ir"}, "after": {"eV_against_the_top_on_the_structures_mesh": -0.45, "parting_C9–H11_Å": 2.4, "bonded": "C to 2 Ir (×4); C to 1 Ir; H to 2 Ir"}}, "at_the_top": {"bonds_to_the_slab_Å": {"C1–Ir(s)": [1.94, 1.94], "C2–Ir(s)": [2.16, 2.16], "C3–Ir(s)": [2.01], "C8–Ir(s)": [2.11, 2.11], "C9–Ir(s)": [2.1, 2.24], "H11–Ir(s)": [1.76]}, "own_bonds_Å": {"C1–C2": 1.42, "C2–C3": 1.42, "C3–C4": 1.36, "C4–C6": 1.45, "C6–O7": 1.23, "C6–C8": 1.5, "C8–C9": 1.38}, "bader_charge_e": -0.9, "bader_charges_e": {"C1": -0.32, "C2": -0.19, "C3": -0.13, "C4": 0.01, "C6": 1.0, "O7": -1.04, "C8": -0.24, "C9": -0.22}, "work_function_eV": {"clean": 5.53, "with_it": 5.86}, "d_band_centre_of_the_bonded_atoms_when_clean_eV": -2.05, "largest_move_of_a_slab_atom_Å": 0.18, "wavenumbers_cm-1": "803i 61 146 153 252 285 300 351 355 365 474 484 490 533 543 575 624 664 695 776 821 860 951 973 1152 1198 1288 1412 1552 1630 1639 3070 3087", "structure_Å": "C1 0.00 0.00 0.87; C2 0.85 1.04 0.42; C3 1.67 2.03 1.04; C4 1.91 2.30 2.35; H5 1.45 1.72 3.15; C6 2.81 3.37 2.73; O7 3.10 3.69 3.88; C8 3.41 4.16 1.60; C9 4.34 5.17 1.47; H10 4.95 5.74 2.17; H11 3.97 6.32 0.66; Ir(s) 0.49 -1.70 0.08; Ir(s) -1.77 0.15 0.08; Ir(s) -0.18 1.93 -1.26; Ir(s) 1.93 0.20 -1.26; Ir(s) 2.32 2.82 -0.69; Ir(s) 2.57 5.40 0.12; Ir(s) 4.80 3.64 0.11"}}, "run_times": ["a search for a fragment's poses with the learned potential PET-MAD (83 atoms): 786 s on 16 vCPUs (Intel Xeon).", "a search for a step's saddles with the learned potential PET-MAD (83 atoms): 1,457 s on 16 vCPUs (AMD EPYC).", "rev-vdW-DF2 search for a saddle and its ends in our DFT code, with the learned potential PET-MAD choosing the steps, 2 runs (83 atoms): 544 to 677 s each on 16 vCPUs (AMD EPYC).", "rev-vdW-DF2 relaxation of a slab in our DFT code (72 atoms): 37 s on 16 vCPUs (AMD EPYC).", "rev-vdW-DF2 single point on a slab in our DFT code, with a search for lower electronic states, 3 runs (72 to 83 atoms): 23 to 409 s each on 16 vCPUs (AMD EPYC).", "r²SCAN+rVV10 single point on a slab in our DFT code, with a search for lower electronic states, 2 runs (72 to 83 atoms): 120 to 217 s each on 16 vCPUs (AMD EPYC).", "optB88-vdW single point on a slab in our DFT code, with a search for lower electronic states, 2 runs (72 to 83 atoms): 48 to 77 s each on 16 vCPUs (AMD EPYC).", "RPBE single point on a slab in our DFT code, with a search for lower electronic states, 2 runs (72 to 83 atoms): 37 to 67 s each on 16 vCPUs (AMD EPYC).", "searches for saddles and their ends with a learned potential, and not DFT (83 atoms): 43 s on one shared H100.", "rev-vdW-DF2 force constants of an adsorbate by finite differences in our DFT code, 2 runs (83 atoms): 1,290 to 1,517 s each on 16 vCPUs (Intel Xeon)."]}